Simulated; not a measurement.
{"material": "ZrNi₃ on Ga₂AsP(110)", "family": "metallic compounds on III–V and II–VI semiconductors", "design": {"semiconductor": "Ga2AsP", "face": "(110)", "contact": "ZrNi3"}, "name": "ZrNi₃ on Ga₂AsP(110)", "semiconductor": "Ga2AsP", "semiconductor_face": "(110)", "contact": "ZrNi3", "contact_structure": "relaxed from COD 1523228", "contact_space_group": "P6_3/mmc", "spin": "none, so any magnetic order is left out", "terminating_element": null, "segregated_element": null, "method": "Periodic cells of alternating semiconductor and contact, each with two interfaces and its own orientation of the contact, which takes the strain. The learned potential PET-MAD chose each cell's endings and arrangement. Our DFT code then relaxed all but the semiconductor's middle in r²SCAN (PAW, 480 eV). A barrier joins r²SCAN's Fermi level to the bulk's HSE06 band edges through the electrostatic potential in that middle, with spin–orbit coupling in the valence edge. It and the interface energy are means of the cell's two interfaces. The interface energy is against the bulk semiconductor and the strained contact, whose strain energy is the learned potential's, at the chemical potentials given, which are in the middle of any range that is left free, and against the pure element for any added atoms. That with no reservoir has each cell at the potentials that favour it least, of those that the two crystals allow with the difference between the two mixed elements held as given. A relaxation has settled once its forces are under 0.12 eV/Å and the next step promises under 0.03 eV, or once they are under 0.35 eV/Å and two steps have gained under 0.03 eV.", "check_against_measurements": {"summary": "This method failed its comparison with measurements on such contacts. Against 47 published barriers of cleanly laid contacts on III–V crystals, nearly all pure metals and two on an antimony-covered face, it was 0.30 eV off (root mean square), and 0.19 eV too low on average. The difference between two contacts on one crystal was 0.22 eV off, which is worse than the 0.17 eV of predicting none, though the difference between two semiconductors under one metal did beat that. These compounds, the ordered alloys and interface energies are unchecked. So these values are this method's, and aren't known to be a real contact's.", "properties": {}}, "notes": ["arsenic's chemical potential is against its layers as r²SCAN relaxed them, which lie much further apart than in grey arsenic", "every interface is clean and at 0 K; the search lets the outer 3 to 4 Å of each crystal mix, which for a reactive metal can take up most or all of the contact, as that may be only 11 Å thick", "the search is short and can miss the lowest arrangement, and the barriers have no image lowering or band bending", "the k-mesh is shifted to leave out the zone's centre, so states at a band's very edge aren't sampled; a negative barrier means that the Fermi level lies in the band, and its size is rough", "VASP supplied the band edges' small steps from the k-mesh to the true extrema, and the spin–orbit shift", "the two mixed elements' chemical potentials differ as the energies of formation of GaAs and GaP do, or as nearly as the contact allows", "Ga₂AsP is an ordered crystal, which stands for the alloy with equal parts"], "caution": "Some of these results are doubtful; see the notes after them.", "electron_barrier_eV": 1.02, "hole_barrier_eV": 0.79, "hse06_band_gap_eV": 1.81, "interface_energy_J_per_m2": 0.64, "interface_energy_with_no_reservoir_J_per_m2": 0.81, "values_are": "means over the cells", "cells_without_a_result": 0, "barrier_standard_error_eV": 0.13, "barrier_standard_error_is": "from these cells' scatter", "chemical_potentials_against_the_elements_eV": {"Ga": -0.44, "As": -0.44, "P": -0.59, "Zr": -0.89, "Ni": -0.3}, "cells": [{"contact_face": "(10-10)", "contact_strains_percent": [1.4, -4.2], "area_angstrom2": 87.4, "formula": "As28Ga60Ni73P33Zr26", "electron_barrier_eV": 0.89, "hole_barrier_eV": 0.92, "interface_energy_J_per_m2": 0.6, "rough_electron_barriers_at_the_semiconductors_upper_and_lower_faces_from_the_field_in_its_middle_eV": [0.97, 0.81], "k_mesh": [4, 2, 1], "largest_force_eV_per_angstrom": 0.057, "relaxation_settled": true, "thickest_mixed_layer_angstrom": 2.2, "contact_atoms": 99, "contact_atoms_over_3.6_angstrom_from_the_semiconductors": 57, "structure_from_the_learned_potential": {"lattice_angstrom": [[3.93, 5.561, 0.0], [-11.791, 5.561, 0.0], [1.243, 1.053, 43.78]], "species": ["Ni", "Ni", "Ni", "Ni", "Ni", "Ni", "Ni", "Ni", "Ni", "Ni", "Zr", "Ni", "Ni", "Zr", "Zr", "Zr", "Ni", "Zr", "Zr", "Zr", "Zr", "Ni", "Ni", "Ni", "Ni", "Ni", "Ni", "P", "P", "Ni", "Ni", "Ni", "Ga", "P", "Ni", "P", "Ga", "P", "Ga", "Ga", "Zr", "Ni", "As", "As", "Ga", "Ga", "Ga", "As", "Ga", "As", "P", "P", "P", "Ga", "P", "Ga", "Ga", "Ga", "Ga", "Ga", "Ga", "Ga", "As", "As", "As", "As", "Ga", "P", "Ga", "P", "Ga", "P", "Ga", "P", "As", "Ga", "As", "Ga", "As", "Ga", "As", "Ga", "Ga", "P", "Ga", "P", "Ga", "P", "Ga", "P", "As", "Ga", "As", "Ga", "As", "Ga", "As", "Ga", "Ga", "P", "Ga", "P", "Ga", "P", "Ga", "P", "As", "Ga", "As", "Ga", "As", "Ga", "As", "Ga", "Ga", "P", "Ga", "P", "Ga", "P", "Ga", "P", "As", "As", "As", "As", "Ga", "Ga", "Ga", "Ga", "Ga", "Ga", "Ga", "P", "Ga", "P", "P", "P", "As", "Ga", "Ga", "As", "Ga", "As", "Ga", "As", "Ni", "P", "Ga", "Ga", "Ni", "Ni", "P", "P", "Zr", "Ga", "Ni", "Ni", "P", "Ni", "Ni", "Ni", "Ni", "Ga", "Ni", "Ni", "Zr", "Zr", "Zr", "Zr", "Ni", "Ni", "Zr", "Zr", "Ni", "Ni", "Zr", "Zr", "Ni", "Ni", "Ni", "Ni", "Ni", "Ni", "Ni", "Ni", "Ni", "Ni", "Ni", "Ni", "Ni", "Ni", "Ni", "Ni", "Ni", "Ni", "Ni", "Ni", "Ni", "Ni", "Zr", "Zr", "Zr", "Zr", "Zr", "Zr", "Zr", "Zr", "Ni", "Ni", "Ni", "Ni", "Ni", "Ni", "Ni", "Ni", "Ni", "Ni", "Ni", "Ni"], "cartesian_positions_angstrom": [[2.505, 6.413, -18.959], [-6.082, 8.415, -18.93], [-0.204, 5.633, -18.915], [-3.379, 9.167, -18.88], [0.876, 1.534, -18.858], [-8.388, 7.773, -18.837], [-2.513, 4.988, -18.819], [-4.999, 4.25, -18.804], [-7.693, 10.213, -18.381], [-1.783, 7.378, -18.329], [-9.158, 5.256, -18.04], [-0.822, 3.295, -18.044], [-6.678, 5.989, -18.019], [1.63, 4.065, -17.953], [-3.231, 2.384, -17.915], [-4.263, 6.823, -17.894], [-3.721, 4.582, -16.62], [-0.358, 1.016, -16.584], [-7.063, 8.367, -16.554], [-1.312, 5.598, -16.403], [-6.1, 3.472, -16.399], [-9.68, 7.454, -16.359], [-7.947, 5.867, -15.839], [-1.927, 3.093, -15.616], [-5.657, 5.951, -15.6], [0.371, 3.524, -15.593], [-4.726, 9.099, -15.539], [-10.059, 5.303, -15.477], [2.515, 3.906, -15.391], [1.408, 5.842, -15.336], [-4.006, 2.276, -15.166], [-3.584, 6.921, -15.132], [-3.886, 4.626, -14.327], [-5.508, 7.603, -14.185], [-8.001, 10.737, -14.124], [-1.782, 7.163, -14.032], [-6.992, 4.67, -14.045], [-1.496, 1.666, -13.973], [0.979, 1.747, -13.879], [-0.326, 5.102, -13.84], [-8.084, 7.72, -13.74], [-9.244, 5.295, -13.484], [-7.844, 9.818, -11.958], [-3.865, 4.113, -11.91], [-1.894, 8.231, -11.869], [-5.825, 8.305, -11.832], [-1.908, 2.661, -11.792], [-7.845, 4.255, -11.736], [-9.899, 8.306, -11.655], [-0.03, 4.209, -11.629], [-5.845, 6.959, -9.868], [-1.988, 6.973, -9.853], [-1.949, 1.35, -9.826], [-3.904, 5.581, -9.913], [-9.844, 6.931, -9.758], [-7.862, 11.121, -9.823], [-7.828, 5.679, -9.75], [-0.025, 5.671, -9.728], [-1.949, 2.729, -7.862], [-5.862, 8.289, -7.865], [-1.965, 8.309, -7.866], [-9.848, 8.288, -7.807], [-3.918, 4.163, -7.92], [-7.856, 9.683, -7.874], [-7.848, 4.186, -7.841], [-0.004, 4.179, -7.822], [-7.853, 5.617, -5.874], [-5.881, 6.945, -5.906], [-3.92, 5.591, -5.915], [-1.967, 6.957, -5.909], [-0.003, 0.033, -5.901], [-9.831, 6.935, -5.874], [-0.004, 5.621, -5.87], [-1.963, 1.386, -5.902], [-7.861, 4.171, -3.931], [-5.896, 8.293, -3.931], [-3.93, 4.171, -3.931], [-1.965, 8.293, -3.931], [-7.861, 9.732, -3.931], [-9.826, 8.293, -3.931], [0.0, 4.171, -3.931], [-1.965, 2.732, -3.931], [-7.861, 5.61, -1.965], [-5.896, 6.951, -1.965], [-3.93, 5.61, -1.965], [-1.965, 6.951, -1.965], [0.0, 0.049, -1.965], [-9.826, 6.951, -1.965], [0.0, 5.61, -1.965], [-1.965, 1.39, -1.965], [-7.861, 4.171, 0.0], [-5.896, 8.293, 0.0], [-3.93, 4.171, 0.0], [-1.965, 8.293, 0.0], [-7.861, 9.732, 0.0], [-9.826, 8.293, 0.0], [0.0, 4.171, 0.0], [-1.965, 2.732, 0.0], [-7.861, 5.61, 1.965], [-5.896, 6.951, 1.965], [-3.93, 5.61, 1.965], [-1.965, 6.951, 1.965], [0.0, 0.049, 1.965], [-9.826, 6.951, 1.965], [0.0, 5.61, 1.965], [-1.965, 1.39, 1.965], [-7.861, 4.171, 3.931], [-5.896, 8.293, 3.931], [-3.93, 4.171, 3.931], [-1.965, 8.293, 3.931], [-7.861, 9.732, 3.931], [-9.826, 8.293, 3.931], [0.0, 4.171, 3.931], [-1.965, 2.732, 3.931], [-7.873, 5.605, 5.889], [-5.906, 6.938, 5.873], [-3.938, 5.601, 5.887], [-1.967, 6.928, 5.884], [-0.005, 0.051, 5.887], [-9.835, 6.958, 5.902], [0.005, 5.593, 5.918], [-1.965, 1.394, 5.91], [-3.938, 4.132, 7.839], [-7.869, 4.142, 7.842], [-7.875, 9.748, 7.856], [-0.002, 4.188, 7.934], [-5.918, 8.299, 7.81], [-9.83, 8.306, 7.868], [-1.979, 8.265, 7.837], [-1.956, 2.733, 7.883], [-3.964, 5.613, 9.744], [-7.866, 5.596, 9.783], [-7.869, 11.197, 9.816], [-5.913, 6.93, 9.742], [0.011, 5.634, 9.925], [-9.821, 6.938, 9.822], [-1.992, 6.924, 9.818], [-1.975, 1.426, 9.891], [-7.812, 9.678, 11.699], [-2.098, 8.361, 11.672], [-5.855, 8.136, 11.766], [-7.996, 4.244, 11.822], [-9.776, 8.24, 11.799], [-4.004, 4.313, 11.837], [-1.949, 2.788, 11.852], [0.067, 4.153, 11.912], [-4.2, 5.917, 13.516], [-2.225, 6.772, 13.701], [-6.441, 6.745, 13.732], [-7.76, 10.777, 13.819], [-8.274, 5.276, 13.875], [-3.478, 8.553, 13.892], [-9.405, 7.114, 13.926], [-1.693, 1.716, 14.026], [-4.226, 2.824, 14.06], [0.244, 4.544, 14.319], [0.25, 2.054, 14.907], [-5.952, 4.731, 15.221], [-4.976, 9.348, 15.35], [-7.122, 8.834, 15.47], [-10.165, 5.658, 15.557], [-1.333, 5.931, 15.616], [0.929, 6.562, 15.599], [-3.623, 5.21, 15.652], [-9.45, 8.355, 15.687], [-5.273, 7.121, 15.782], [-1.767, 3.272, 16.398], [-7.79, 6.372, 16.418], [-2.876, 7.931, 16.448], [3.018, 5.202, 16.48], [0.543, 4.277, 16.586], [-4.361, 3.013, 16.596], [-5.938, 9.178, 17.87], [0.99, 2.03, 17.861], [-2.522, 5.627, 17.997], [-8.389, 8.493, 18.053], [-5.048, 5.12, 17.994], [-0.082, 6.375, 18.034], [-7.423, 4.329, 18.202], [-1.519, 1.468, 18.251], [-0.811, 3.87, 18.802], [1.727, 4.602, 18.825], [-3.158, 3.281, 18.82], [-4.129, 7.48, 18.83], [-1.831, 8.156, 18.838], [-9.043, 6.03, 18.856], [-6.793, 6.758, 18.884], [-7.76, 10.835, 18.887], [-3.66, 5.361, 20.207], [-4.668, 9.507, 20.266], [-9.557, 8.121, 20.21], [1.234, 6.727, 20.302], [-6.262, 4.65, 20.292], [-7.235, 8.796, 20.237], [-0.335, 1.844, 20.274], [-1.373, 6.005, 20.229], [-2.99, 7.774, 20.971], [-7.911, 6.386, 21.012], [2.882, 4.968, 20.993], [-2.01, 3.603, 20.948], [-5.437, 7.075, 21.145], [-10.368, 5.68, 21.105], [0.434, 4.289, 21.132], [-4.464, 2.916, 21.109], [-2.511, 5.678, 22.622], [-7.409, 4.284, 22.637], [-8.401, 8.464, 22.618], [-1.534, 1.519, 22.616], [-4.946, 4.996, 22.788], [-5.959, 9.142, 22.751], [0.944, 2.229, 22.733], [-0.076, 6.37, 22.755], [-1.732, 8.113, 23.45], [-6.59, 6.745, 23.534], [-7.638, 10.893, 23.421], [-0.72, 3.978, 23.54], [-4.288, 7.389, 23.562], [-9.187, 6.031, 23.409], [1.587, 4.631, 23.525], [-3.288, 3.245, 23.447]]}, "structure_relaxed_in_r2scan": {"lattice_angstrom": [[3.93, 5.561, 0.0], [-11.791, 5.561, 0.0], [1.222, 1.027, 43.777]], "species": ["Ni", "Ni", "Ni", "Ni", "Ni", "Ni", "Ni", "Ni", "Ni", "Ni", "Zr", "Ni", "Ni", "Zr", "Zr", "Zr", "Ni", "Zr", "Zr", "Zr", "Zr", "Ni", "Ni", "Ni", "Ni", "Ni", "Ni", "P", "P", "Ni", "Ni", "Ni", "Ga", "P", "Ni", "P", "Ga", "P", "Ga", "Ga", "Zr", "Ni", "As", "As", "Ga", "Ga", "Ga", "As", "Ga", "As", "P", "P", "P", "Ga", "P", "Ga", "Ga", "Ga", "Ga", "Ga", "Ga", "Ga", "As", "As", "As", "As", "Ga", "P", "Ga", "P", "Ga", "P", "Ga", "P", "As", "Ga", "As", "Ga", "As", "Ga", "As", "Ga", "Ga", "P", "Ga", "P", "Ga", "P", "Ga", "P", "As", "Ga", "As", "Ga", "As", "Ga", "As", "Ga", "Ga", "P", "Ga", "P", "Ga", "P", "Ga", "P", "As", "Ga", "As", "Ga", "As", "Ga", "As", "Ga", "Ga", "P", "Ga", "P", "Ga", "P", "Ga", "P", "As", "As", "As", "As", "Ga", "Ga", "Ga", "Ga", "Ga", "Ga", "Ga", "P", "Ga", "P", "P", "P", "As", "Ga", "Ga", "As", "Ga", "As", "Ga", "As", "Ni", "P", "Ga", "Ga", "Ni", "Ni", "P", "P", "Zr", "Ga", "Ni", "Ni", "P", "Ni", "Ni", "Ni", "Ni", "Ga", "Ni", "Ni", "Zr", "Zr", "Zr", "Zr", "Ni", "Ni", "Zr", "Zr", "Ni", "Ni", "Zr", "Zr", "Ni", "Ni", "Ni", "Ni", "Ni", "Ni", "Ni", "Ni", "Ni", "Ni", "Ni", "Ni", "Ni", "Ni", "Ni", "Ni", "Ni", "Ni", "Ni", "Ni", "Ni", "Ni", "Zr", "Zr", "Zr", "Zr", "Zr", "Zr", "Zr", "Zr", "Ni", "Ni", "Ni", "Ni", "Ni", "Ni", "Ni", "Ni", "Ni", "Ni", "Ni", "Ni"], "cartesian_positions_angstrom": [[2.577, 6.466, -18.945], [-6.007, 8.458, -18.939], [-0.173, 5.679, -18.924], [-3.335, 9.187, -18.861], [0.938, 1.582, -18.847], [-8.311, 7.794, -18.825], [-2.455, 5.01, -18.805], [-4.946, 4.259, -18.774], [-7.632, 10.246, -18.34], [-1.729, 7.408, -18.328], [-9.086, 5.304, -18.01], [-0.763, 3.317, -18.049], [-6.618, 6.005, -18.051], [1.662, 4.124, -18.033], [-3.162, 2.401, -17.86], [-4.196, 6.812, -17.895], [-3.639, 4.592, -16.571], [-0.261, 1.059, -16.552], [-6.896, 8.406, -16.576], [-1.264, 5.594, -16.419], [-6.038, 3.448, -16.368], [-9.559, 7.548, -16.481], [-7.857, 5.945, -15.832], [-1.781, 3.056, -15.549], [-5.584, 5.972, -15.674], [0.554, 3.561, -15.592], [-4.692, 9.202, -15.382], [-9.966, 5.486, -15.394], [2.682, 4.091, -15.598], [1.371, 5.912, -15.412], [-3.926, 2.366, -15.141], [-3.601, 7.019, -15.077], [-3.986, 4.67, -14.296], [-5.637, 7.621, -14.216], [-8.037, 10.828, -14.068], [-1.712, 7.127, -14.074], [-6.892, 4.752, -14.008], [-1.666, 1.574, -13.881], [0.764, 1.896, -13.823], [-0.312, 5.038, -13.87], [-8.302, 7.76, -13.931], [-9.161, 5.331, -13.407], [-7.9, 9.784, -11.977], [-3.912, 4.154, -11.89], [-1.903, 8.2, -11.885], [-5.92, 8.259, -11.85], [-1.982, 2.665, -11.753], [-7.889, 4.183, -11.737], [-9.929, 8.286, -11.65], [-0.071, 4.198, -11.63], [-5.899, 6.938, -9.859], [-2.014, 6.981, -9.832], [-1.978, 1.342, -9.798], [-3.938, 5.595, -9.898], [-9.872, 6.904, -9.756], [-7.89, 11.096, -9.853], [-7.868, 5.63, -9.778], [-0.061, 5.667, -9.741], [-1.97, 2.716, -7.856], [-5.896, 8.273, -7.875], [-1.986, 8.309, -7.863], [-9.863, 8.266, -7.821], [-3.934, 4.166, -7.911], [-7.881, 9.681, -7.878], [-7.878, 4.175, -7.84], [-0.02, 4.168, -7.833], [-7.869, 5.611, -5.883], [-5.897, 6.943, -5.902], [-3.933, 5.593, -5.917], [-1.974, 6.955, -5.903], [-0.016, 0.027, -5.911], [-9.843, 6.935, -5.872], [-0.014, 5.61, -5.883], [-1.974, 1.383, -5.892], [-7.861, 4.171, -3.931], [-5.896, 8.293, -3.931], [-3.93, 4.171, -3.931], [-1.965, 8.293, -3.931], [-7.861, 9.732, -3.931], [-9.826, 8.293, -3.931], [0.0, 4.171, -3.931], [-1.965, 2.732, -3.931], [-7.861, 5.61, -1.965], [-5.896, 6.951, -1.965], [-3.93, 5.61, -1.965], [-1.965, 6.951, -1.965], [0.0, 0.049, -1.965], [-9.826, 6.951, -1.965], [0.0, 5.61, -1.965], [-1.965, 1.39, -1.965], [-7.861, 4.171, 0.0], [-5.896, 8.293, 0.0], [-3.93, 4.171, 0.0], [-1.965, 8.293, 0.0], [-7.861, 9.732, 0.0], [-9.826, 8.293, 0.0], [0.0, 4.171, 0.0], [-1.965, 2.732, 0.0], [-7.861, 5.61, 1.965], [-5.896, 6.951, 1.965], [-3.93, 5.61, 1.965], [-1.965, 6.951, 1.965], [0.0, 0.049, 1.965], [-9.826, 6.951, 1.965], [0.0, 5.61, 1.965], [-1.965, 1.39, 1.965], [-7.861, 4.171, 3.931], [-5.896, 8.293, 3.931], [-3.93, 4.171, 3.931], [-1.965, 8.293, 3.931], [-7.861, 9.732, 3.931], [-9.826, 8.293, 3.931], [0.0, 4.171, 3.931], [-1.965, 2.732, 3.931], [-7.876, 5.606, 5.893], [-5.911, 6.947, 5.872], [-3.945, 5.607, 5.885], [-1.97, 6.934, 5.881], [-0.013, 0.048, 5.894], [-9.84, 6.955, 5.895], [0.001, 5.596, 5.919], [-1.968, 1.395, 5.896], [-3.943, 4.137, 7.824], [-7.876, 4.142, 7.838], [-7.895, 9.743, 7.859], [-0.005, 4.2, 7.93], [-5.932, 8.303, 7.814], [-9.85, 8.293, 7.864], [-1.983, 8.268, 7.838], [-1.956, 2.736, 7.862], [-3.986, 5.637, 9.713], [-7.875, 5.59, 9.782], [-7.89, 11.171, 9.838], [-5.935, 6.943, 9.728], [0.016, 5.654, 9.923], [-9.846, 6.907, 9.791], [-1.997, 6.934, 9.813], [-1.975, 1.44, 9.853], [-7.864, 9.623, 11.718], [-2.118, 8.362, 11.685], [-5.863, 8.118, 11.786], [-8.013, 4.246, 11.814], [-9.842, 8.183, 11.776], [-4.044, 4.365, 11.799], [-1.984, 2.9, 11.73], [0.068, 4.189, 11.899], [-4.215, 5.952, 13.491], [-2.248, 6.808, 13.783], [-6.48, 6.774, 13.822], [-7.906, 10.54, 13.923], [-8.322, 5.27, 13.867], [-3.49, 8.581, 13.916], [-9.568, 7.037, 13.914], [-1.806, 2.132, 13.976], [-4.258, 2.92, 14.063], [0.293, 4.374, 14.367], [0.078, 1.744, 14.912], [-5.925, 4.737, 15.252], [-5.05, 9.301, 15.355], [-7.19, 8.741, 15.52], [-10.178, 5.589, 15.533], [-1.209, 6.0, 15.621], [1.115, 6.492, 15.5], [-3.564, 5.288, 15.638], [-9.586, 8.362, 15.604], [-5.291, 7.088, 15.874], [-1.77, 3.298, 16.444], [-7.851, 6.317, 16.447], [-2.88, 7.983, 16.477], [3.036, 5.124, 16.595], [0.508, 4.35, 16.656], [-4.32, 3.013, 16.603], [-5.909, 9.179, 17.883], [1.013, 2.055, 17.872], [-2.465, 5.681, 18.042], [-8.364, 8.456, 18.074], [-4.99, 5.117, 17.992], [-0.006, 6.419, 18.051], [-7.383, 4.345, 18.249], [-1.468, 1.489, 18.318], [-0.781, 3.9, 18.838], [1.758, 4.602, 18.868], [-3.121, 3.299, 18.842], [-4.103, 7.484, 18.853], [-1.797, 8.158, 18.843], [-9.018, 6.034, 18.877], [-6.751, 6.753, 18.883], [-7.722, 10.844, 18.931], [-3.624, 5.369, 20.234], [-4.634, 9.511, 20.289], [-9.531, 8.117, 20.239], [1.269, 6.732, 20.344], [-6.208, 4.66, 20.312], [-7.204, 8.8, 20.244], [-0.295, 1.856, 20.321], [-1.333, 6.023, 20.254], [-2.953, 7.784, 20.993], [-7.873, 6.388, 21.027], [2.917, 4.97, 21.028], [-1.978, 3.612, 20.979], [-5.404, 7.078, 21.154], [-10.33, 5.682, 21.129], [0.462, 4.297, 21.155], [-4.428, 2.921, 21.128], [-2.484, 5.688, 22.629], [-7.37, 4.3, 22.637], [-8.36, 8.466, 22.626], [-1.496, 1.527, 22.636], [-4.909, 4.998, 22.799], [-5.916, 9.145, 22.752], [0.983, 2.235, 22.739], [-0.05, 6.376, 22.751], [-1.702, 8.114, 23.451], [-6.558, 6.739, 23.534], [-7.586, 10.897, 23.429], [-0.702, 3.981, 23.55], [-4.249, 7.402, 23.559], [-9.149, 6.044, 23.438], [1.613, 4.641, 23.511], [-3.247, 3.257, 23.458]]}}, {"contact_face": "(10-11)", "contact_strains_percent": [5.6, -5.6], "area_angstrom2": 65.6, "formula": "As21Ga41Ni45P21Zr16", "electron_barrier_eV": 1.15, "hole_barrier_eV": 0.66, "interface_energy_J_per_m2": 0.68, "rough_electron_barriers_at_the_semiconductors_upper_and_lower_faces_from_the_field_in_its_middle_eV": [1.22, 1.08], "k_mesh": [6, 2, 1], "largest_force_eV_per_angstrom": 0.068, "relaxation_settled": true, "thickest_mixed_layer_angstrom": 0.0, "contact_atoms": 61, "contact_atoms_over_3.6_angstrom_from_the_semiconductors": 40, "structure_from_the_learned_potential": {"lattice_angstrom": [[0.0, 5.561, 0.0], [-11.791, 0.0, 0.0], [-4.351, 0.101, 39.322]], "species": ["Ni", "Ni", "Ni", "Ni", "Ni", "Ni", "Ni", "Ni", "Ni", "Ni", "Ni", "Zr", "Zr", "Ni", "Zr", "Zr", "Ni", "Ni", "Ni", "P", "P", "Ga", "Ga", "P", "As", "Ga", "Ga", "As", "As", "Ga", "P", "P", "Ga", "P", "Ga", "Ga", "Ga", "Ga", "Ga", "As", "As", "As", "Ga", "P", "Ga", "P", "Ga", "P", "As", "Ga", "As", "Ga", "As", "Ga", "Ga", "P", "Ga", "P", "Ga", "P", "As", "Ga", "As", "Ga", "As", "Ga", "Ga", "P", "Ga", "P", "Ga", "P", "As", "Ga", "As", "Ga", "As", "Ga", "Ga", "P", "Ga", "P", "Ga", "P", "As", "As", "As", "Ga", "Ga", "Ga", "Ga", "Ga", "P", "Ga", "P", "P", "As", "Ga", "As", "Ga", "Ga", "As", "Ni", "Ni", "Zr", "Zr", "Ni", "Zr", "Ni", "Zr", "Ni", "Ni", "Ni", "Ni", "Ni", "Ni", "Ni", "Ni", "Ni", "Ni", "Zr", "Zr", "Ni", "Ni", "Ni", "Ni", "Zr", "Zr", "Ni", "Ni", "Ni", "Ni", "Ni", "Ni", "Ni", "Ni", "Zr", "Zr", "Ni", "Ni", "Ni", "Ni", "Zr", "Zr"], "cartesian_positions_angstrom": [[-11.163, 0.394, -17.621], [-11.152, 3.399, -17.619], [-5.316, 3.129, -17.565], [-5.321, 0.599, -17.564], [-1.849, 0.544, -17.192], [-1.877, 3.236, -17.156], [-7.762, 0.44, -17.109], [-7.776, 3.337, -17.078], [-3.6, 4.649, -16.092], [-9.379, 1.933, -15.954], [-0.501, 4.671, -15.88], [-3.787, 1.827, -15.811], [-9.667, 4.737, -15.764], [-6.51, 1.889, -15.688], [-0.181, 1.904, -15.574], [-6.092, 4.635, -15.49], [-2.135, 3.429, -14.64], [-8.094, 3.224, -14.322], [-7.861, 0.341, -13.94], [-9.857, 1.366, -13.864], [-5.808, 1.29, -13.75], [-3.676, 5.322, -13.78], [-0.218, 5.349, -13.692], [-1.996, 1.506, -13.541], [-7.836, 4.277, -12.152], [-9.784, 2.746, -11.889], [-5.912, 2.722, -11.832], [-3.932, 4.146, -11.691], [0.01, 4.134, -11.661], [-1.974, 2.733, -11.56], [-9.79, 1.412, -9.896], [-5.918, 1.404, -9.854], [-7.858, 5.602, -9.971], [-1.959, 1.352, -9.683], [-3.954, 5.629, -9.775], [-11.752, 5.635, -9.767], [-9.796, 2.723, -7.887], [-5.914, 2.727, -7.866], [-1.96, 2.753, -7.789], [-7.858, 4.182, -7.953], [-3.948, 4.16, -7.838], [-11.76, 4.161, -7.836], [-7.861, 0.029, -5.926], [-9.81, 1.392, -5.911], [-3.942, 0.049, -5.886], [-5.908, 1.388, -5.902], [0.019, 0.049, -5.884], [-1.962, 1.377, -5.866], [-7.861, 4.171, -3.931], [-9.826, 2.732, -3.931], [-3.93, 4.171, -3.931], [-5.896, 2.732, -3.931], [0.0, 4.171, -3.931], [-1.965, 2.732, -3.931], [-7.861, 0.049, -1.965], [-9.826, 1.39, -1.965], [-3.93, 0.049, -1.965], [-5.896, 1.39, -1.965], [0.0, 0.049, -1.965], [-1.965, 1.39, -1.965], [-7.861, 4.171, 0.0], [-9.826, 2.732, 0.0], [-3.93, 4.171, 0.0], [-5.896, 2.732, 0.0], [0.0, 4.171, 0.0], [-1.965, 2.732, 0.0], [-7.861, 0.049, 1.965], [-9.826, 1.39, 1.965], [-3.93, 0.049, 1.965], [-5.896, 1.39, 1.965], [0.0, 0.049, 1.965], [-1.965, 1.39, 1.965], [-7.861, 4.171, 3.931], [-9.826, 2.732, 3.931], [-3.93, 4.171, 3.931], [-5.896, 2.732, 3.931], [0.0, 4.171, 3.931], [-1.965, 2.732, 3.931], [-7.86, 0.033, 5.915], [-9.829, 1.373, 5.865], [-3.932, 0.041, 5.889], [-5.9, 1.382, 5.896], [-0.011, 0.042, 5.905], [-1.969, 1.388, 5.898], [-3.934, 4.158, 7.843], [-11.792, 4.17, 7.889], [-7.872, 4.161, 7.909], [-5.913, 2.745, 7.843], [-9.837, 2.724, 7.8], [-1.953, 2.739, 7.858], [-3.923, 5.655, 9.749], [-7.86, 5.601, 9.89], [-9.834, 1.353, 9.728], [-0.021, 5.576, 9.887], [-5.911, 1.41, 9.819], [-1.96, 1.408, 9.839], [-3.912, 4.304, 11.756], [-9.766, 2.562, 11.726], [-0.022, 4.121, 11.95], [-5.72, 2.461, 11.929], [-2.188, 2.43, 12.001], [-7.988, 4.355, 12.088], [-9.658, 0.504, 12.968], [-3.833, 0.746, 12.989], [-5.748, 4.715, 13.879], [-11.642, 2.021, 13.938], [-11.374, 4.796, 14.101], [-2.201, 4.679, 14.152], [-5.506, 1.971, 14.174], [-8.112, 2.091, 14.206], [-2.358, 1.958, 14.401], [-8.253, 4.81, 14.464], [-10.011, 0.61, 15.491], [-4.102, 0.562, 15.484], [-10.03, 3.4, 15.528], [-4.12, 3.385, 15.52], [-0.674, 3.504, 15.966], [-0.683, 0.461, 15.96], [-6.595, 0.699, 15.964], [-6.573, 3.274, 15.98], [-2.569, 1.985, 17.09], [-8.477, 4.769, 17.115], [-2.516, 4.764, 17.023], [-8.42, 1.99, 17.031], [-5.104, 1.972, 17.411], [-11.0, 4.778, 17.439], [-5.065, 4.767, 17.568], [-10.967, 1.986, 17.566], [-6.947, 0.77, 18.548], [-1.037, 3.549, 18.548], [-6.942, 3.202, 18.545], [-1.041, 0.427, 18.55], [-3.372, 3.549, 19.141], [-9.298, 0.767, 19.156], [-3.378, 0.424, 19.143], [-9.294, 3.2, 19.156], [-5.248, 1.991, 20.11], [-11.152, 4.762, 20.145], [-5.214, 4.762, 20.269], [-11.126, 1.983, 20.289], [-7.825, 1.982, 20.667], [-1.896, 4.773, 20.663], [-7.759, 4.767, 20.587], [-1.836, 1.989, 20.609]]}, "structure_relaxed_in_r2scan": {"lattice_angstrom": [[0.0, 5.561, 0.0], [-11.791, 0.0, 0.0], [-4.394, 0.097, 39.347]], "species": ["Ni", "Ni", "Ni", "Ni", "Ni", "Ni", "Ni", "Ni", "Ni", "Ni", "Ni", "Zr", "Zr", "Ni", "Zr", "Zr", "Ni", "Ni", "Ni", "P", "P", "Ga", "Ga", "P", "As", "Ga", "Ga", "As", "As", "Ga", "P", "P", "Ga", "P", "Ga", "Ga", "Ga", "Ga", "Ga", "As", "As", "As", "Ga", "P", "Ga", "P", "Ga", "P", "As", "Ga", "As", "Ga", "As", "Ga", "Ga", "P", "Ga", "P", "Ga", "P", "As", "Ga", "As", "Ga", "As", "Ga", "Ga", "P", "Ga", "P", "Ga", "P", "As", "Ga", "As", "Ga", "As", "Ga", "Ga", "P", "Ga", "P", "Ga", "P", "As", "As", "As", "Ga", "Ga", "Ga", "Ga", "Ga", "P", "Ga", "P", "P", "As", "Ga", "As", "Ga", "Ga", "As", "Ni", "Ni", "Zr", "Zr", "Ni", "Zr", "Ni", "Zr", "Ni", "Ni", "Ni", "Ni", "Ni", "Ni", "Ni", "Ni", "Ni", "Ni", "Zr", "Zr", "Ni", "Ni", "Ni", "Ni", "Zr", "Zr", "Ni", "Ni", "Ni", "Ni", "Ni", "Ni", "Ni", "Ni", "Zr", "Zr", "Ni", "Ni", "Ni", "Ni", "Zr", "Zr"], "cartesian_positions_angstrom": [[-11.159, 0.415, -17.642], [-11.14, 3.387, -17.632], [-5.325, 3.14, -17.564], [-5.314, 0.587, -17.571], [-1.852, 0.536, -17.189], [-1.869, 3.242, -17.16], [-7.75, 0.491, -17.097], [-7.76, 3.319, -17.069], [-3.616, 4.636, -16.116], [-9.43, 1.972, -15.956], [-0.498, 4.673, -15.9], [-3.795, 1.842, -15.826], [-9.675, 4.76, -15.806], [-6.497, 1.905, -15.64], [-0.199, 1.891, -15.569], [-6.101, 4.651, -15.496], [-2.136, 3.43, -14.662], [-8.118, 3.248, -14.338], [-7.867, 0.4, -13.856], [-9.891, 1.35, -13.877], [-5.786, 1.254, -13.729], [-3.664, 5.309, -13.805], [-0.256, 5.322, -13.716], [-2.018, 1.518, -13.542], [-7.823, 4.26, -12.155], [-9.785, 2.738, -11.906], [-5.89, 2.713, -11.828], [-3.915, 4.154, -11.694], [0.002, 4.132, -11.668], [-1.974, 2.719, -11.556], [-9.792, 1.411, -9.891], [-5.917, 1.403, -9.837], [-7.86, 5.599, -9.96], [-1.959, 1.345, -9.679], [-3.957, 5.627, -9.775], [-11.751, 5.63, -9.774], [-9.796, 2.719, -7.887], [-5.916, 2.722, -7.859], [-1.959, 2.747, -7.789], [-7.858, 4.182, -7.942], [-3.947, 4.156, -7.837], [-11.761, 4.16, -7.836], [-7.862, 0.033, -5.925], [-9.811, 1.392, -5.908], [-3.94, 0.049, -5.889], [-5.907, 1.387, -5.895], [0.019, 0.049, -5.887], [-1.961, 1.377, -5.864], [-7.861, 4.171, -3.931], [-9.826, 2.732, -3.931], [-3.93, 4.171, -3.931], [-5.896, 2.732, -3.931], [0.0, 4.171, -3.931], [-1.965, 2.732, -3.931], [-7.861, 0.049, -1.965], [-9.826, 1.39, -1.965], [-3.93, 0.049, -1.965], [-5.896, 1.39, -1.965], [0.0, 0.049, -1.965], [-1.965, 1.39, -1.965], [-7.861, 4.171, 0.0], [-9.826, 2.732, 0.0], [-3.93, 4.171, 0.0], [-5.896, 2.732, 0.0], [0.0, 4.171, 0.0], [-1.965, 2.732, 0.0], [-7.861, 0.049, 1.965], [-9.826, 1.39, 1.965], [-3.93, 0.049, 1.965], [-5.896, 1.39, 1.965], [0.0, 0.049, 1.965], [-1.965, 1.39, 1.965], [-7.861, 4.171, 3.931], [-9.826, 2.732, 3.931], [-3.93, 4.171, 3.931], [-5.896, 2.732, 3.931], [0.0, 4.171, 3.931], [-1.965, 2.732, 3.931], [-7.859, 0.042, 5.914], [-9.826, 1.38, 5.865], [-3.928, 0.048, 5.886], [-5.896, 1.385, 5.894], [-0.005, 0.047, 5.906], [-1.964, 1.392, 5.897], [-3.926, 4.156, 7.827], [-11.785, 4.178, 7.885], [-7.865, 4.166, 7.899], [-5.908, 2.743, 7.846], [-9.831, 2.726, 7.805], [-1.943, 2.738, 7.864], [-3.912, 5.658, 9.728], [-7.856, 5.596, 9.895], [-9.823, 1.359, 9.726], [-0.009, 5.58, 9.893], [-5.898, 1.412, 9.81], [-1.953, 1.417, 9.84], [-3.897, 4.336, 11.733], [-9.74, 2.564, 11.726], [-0.011, 4.1, 11.94], [-5.664, 2.456, 11.925], [-2.209, 2.457, 12.001], [-7.985, 4.346, 12.081], [-9.629, 0.51, 12.966], [-3.825, 0.758, 12.999], [-5.76, 4.707, 13.854], [-11.638, 2.029, 13.926], [-11.351, 4.791, 14.094], [-2.191, 4.696, 14.142], [-5.486, 1.984, 14.173], [-8.092, 2.076, 14.21], [-2.356, 1.962, 14.417], [-8.254, 4.802, 14.476], [-10.01, 0.624, 15.485], [-4.1, 0.562, 15.482], [-10.026, 3.39, 15.521], [-4.108, 3.391, 15.504], [-0.675, 3.488, 15.969], [-0.675, 0.463, 15.955], [-6.579, 0.699, 15.969], [-6.565, 3.285, 15.992], [-2.568, 1.975, 17.096], [-8.47, 4.777, 17.112], [-2.494, 4.759, 17.024], [-8.403, 1.996, 17.03], [-5.11, 1.978, 17.432], [-11.006, 4.772, 17.453], [-5.05, 4.769, 17.548], [-10.954, 1.98, 17.543], [-6.951, 0.762, 18.567], [-1.037, 3.536, 18.567], [-6.95, 3.212, 18.563], [-1.044, 0.435, 18.572], [-3.392, 3.543, 19.14], [-9.323, 0.757, 19.15], [-3.401, 0.436, 19.146], [-9.321, 3.211, 19.148], [-5.294, 1.998, 20.138], [-11.2, 4.762, 20.189], [-5.237, 4.764, 20.276], [-11.146, 1.982, 20.282], [-7.883, 1.979, 20.688], [-1.94, 4.778, 20.682], [-7.797, 4.759, 20.586], [-1.867, 1.995, 20.613]]}}], "notes_on_the_results": {"notes": ["in 1 of its 2 cells the two crystals have mixed, so the interface isn't abrupt: the barrier there is that of the mixed layer found, and not of the contact's own crystal and face, and the interface energy includes the heat of that reaction, as far as this thin cell and short search let it go", "the search could add or remove atoms at the chemical potentials given, as if from a reservoir, and the interface energy includes what that gained; had the two crystals been their only source, with pure elements left over or the alloy's proportions shifted, the same cells would give 0.81 J/m², or less if those elements reacted in turn"]}, "run_times": ["structure search with the learned potential PET-MAD, 3 runs (144 to 220 atoms): 476 to 1,234 s each on 16 vCPUs (AMD EPYC, Intel Xeon).", "r²SCAN relaxation in our DFT code (220 atoms): 631 s on 60 vCPUs (AMD EPYC).", "r²SCAN single point in our DFT code (220 atoms): 675 s on 60 vCPUs (AMD EPYC).", "r²SCAN relaxation in our DFT code (144 atoms): 160 s on 16 vCPUs (AMD EPYC).", "r²SCAN single point in our DFT code (144 atoms): 188 s on 16 vCPUs (AMD EPYC)."]}